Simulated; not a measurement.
{"formula": "Na3UV2S6", "space_group": "C2/m", "property": "effective masses", "method": {"name": "r²SCAN without spin–orbit coupling or phonons, as the bare bands' conductivity masses, averaged over each edge's carriers at 300 K", "program": "The DFT code and BoltzTraP2 26.3.1"}, "notes": ["A carrier's mass is the harmonic mean over directions.", "The distance to the next band is the least at one k-point, among the states within 0.1 eV of the edge.", "A density-of-states mass is that of one band with both spins which would hold as many carriers.", "The moments are held in their order, which a real crystal may have lost at 300 K. Another order, even of nearly the same energy, can halve or double a heavy mass.", "In reality an actinide's 5f bands are much changed by spin–orbit coupling and by correlation, which are left out, so the figures for any edge that is made of them are only a rough guide.", "Coordinates of k are in the reciprocal axes of the conventional cell.", "The remaining notes are on the crystal's structure and ground state.", "A partly filled 5f shell has several states in r²SCAN, and a calculation can end in one that is up to 0.1 eV per atom above the lowest, with another gap and another ranking of the magnetic orders.", "The ground state's moments on uranium are the spins alone, without the orbital moments that spin–orbit coupling brings. The real moments on uranium, and their order, may be quite different, or they may vanish.", "r²SCAN puts the filled 5f levels of uranium too high and the empty ones too low, so the real gap may be much wider than r²SCAN's.", "r²SCAN can choose the wrong magnetic order, or give one to a crystal that really has none."], "caution": "Some of these results are doubtful; see the notes after them.", "values": {"electron_mass_mₑ": 4.4, "electron_masses_by_direction_mₑ": {"along a": 3.1, "along b": 4.3, "normal to the ab plane": 8.6}, "electron_density_of_states_mass_mₑ": 6.0, "effective_density_of_conduction_states_at_300_K_per_cm3": 3.7e+20, "conduction_bottom_at": "zone-boundary point k = (0, 1, 0.5)", "distance_to_the_next_conduction_band_of_its_spin_eV": 0.0, "distance_to_the_conduction_bottom_of_the_other_spin_eV": 0.59, "hole_mass_mₑ": 3.2, "hole_masses_by_direction_mₑ": {"along b": 2.5, "normal to the bc plane": 2.7, "along c": 6.4}, "hole_density_of_states_mass_mₑ": 4.5, "effective_density_of_valence_states_at_300_K_per_cm3": 2.4e+20, "valence_top_at": "near k = (0, 0.44, 0.5)", "distance_to_the_next_valence_band_of_its_spin_eV": 0.12, "distance_to_the_valence_top_of_the_other_spin_eV": 1.66}, "structure": {"cell": {"a": 6.437, "b": 11.147, "c": 6.951, "beta": 108.06}, "sites": [["Na", "2a", 0, 0, 0], ["Na", "4g", 0, 0.3354, 0], ["U", "2d", 0, 0.5, 0.5], ["V", "4h", 0, 0.1668, 0.5], ["S", "4i", 0.2213, 0, 0.7153], ["S", "8j", 0.2471, 0.3247, 0.7149]], "relaxed_in": "r²SCAN", "starting_structure": "a calculated one from the Alexandria database"}, "ground_state": {"method": "r²SCAN", "program": "dft", "energy_above_hull_meV_per_atom": 0, "magnetic_order": "ferromagnetic", "kind_of_order_is_decided_in_this_method": false}, "notes_on_the_results": {"notes": ["The gap of these bands, 0.61 eV, is well under HSE06's, 1.43, so their edges may be other states than the real ones, or have other shapes.", "The remaining notes are on the crystal's structure and ground state.", "The magnetic order is undecided, since the lowest states are too close to rank with confidence."], "on_the_method": {"known_error": "We have no test on magnets or on bands as narrow as its electrons' and holes', whose masses depend strongly on the functional, and whose real carriers often hop as small polarons."}}, "run_times": {"this_property": ["r²SCAN single point with band energies, 5 runs (12 atoms, 192 k-points, spin-polarised): from 21 s (bands at 320 k-points) to 73 s (bands at 289 k-points) on 16 vCPUs, summing to 3.4 min.", "BoltzTraP2, band interpolation and Boltzmann transport (12 atoms, 10 bands, 594 irreducible k-points): 9 s on 4 vCPUs (Intel Xeon).", "Together these used 54 vCPU-minutes."]}}